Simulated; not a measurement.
{"material": "amorphous SiO₂/largely crystalline HfO₂ with an oxide layer of V, at 3.6×10¹⁴ cations/cm²", "family": "thinner and thicker dipole layers between amorphous silica and largely crystalline hafnia", "design": {"dopant": "V", "codopant": null, "share": 50, "cations": 4}, "added_cations_1e14_per_cm2": {"V": 3.63}, "method": "Learned potentials made this structure. NEP89 quenched the two films, and PET-MAD relaxed them, and then, with every mass set to 25 u, melted the middle of the stack at 5000 K, held it at 3200 K for 4.5 ps, cooled it to 1400 K in 9 ps and then to 100 K, and relaxed it. r²SCAN at 500 eV (PAW, Γ point, dipole correction) then relaxed it for up to 12 steps, towards 0.12 eV/Å. Atoms tagged 0 stayed where the potentials put them, and those tagged 2 moved as one body. The undoped stacks' and crystalline oxides' values were calculated beforehand in the DFT code, with the same PAW files. A threshold shift is the vacuum step of a blank, which is the same stack with a layer of HfO₂, less this stack's. The blank's layer has as many cations as this one. What HSE06 adds to the blank is taken from a blank with eight. No cell was tested for whether bonds still join the silica to the hafnia.", "check_against_measurements": "At this dose the method failed its check. With La, Al and Y, mean shifts from the blank were 0.165 V off, where predicting no shift gives 0.166, though the three came out in the measured order. From the stack with no layer, which wasn't the check's zero, they were 0.05 V off. The measured values were interpolated or scaled from other doses, and the other elements and quantities are unchecked at this one. No measured shift was compared for V.", "limits": "There is no silicon channel, gate metal or fixed charge, and the layer was put at the interface by hand. The potentials have no explicit long-range electrostatics. PET-MAD's energies favour large dipoles more than r²SCAN's do, so it probably exaggerates differences between layers. The slab's free faces can set its gap. The melt's height is fixed by an assumed volume for each oxide, which the added thickness mostly repeats.", "note": "This is one small glass. Its step scatters from glass to glass by 0.6 to 1.2 V, depending on the layer, so only the mean of many is a prediction. A state's shares are as the DFT code divides it among the atoms, and another division would give other shares.", "zero_of_the_shifts": "The blank only adds HfO₂ to HfO₂, which should shift nothing, yet its vacuum step lies 0.21 ± 0.05 V from that of the stack with no layer, for an unknown cause. So the zero of these shifts is unsure by about that much, and those from the blank were mostly more negative than the measured ones. This layer's mean shift is negative from the blank and positive from the stack with no layer, so the calculation doesn't show which way it moves a threshold.", "threshold_shift_of_all_cells_V": {"mean": -0.183, "standard_error": 0.064, "cells": 127, "mean_from_the_stack_with_no_layer": 0.032}, "r2SCAN": {"vacuum_step_hafnia_less_silica_eV": -1.254, "slab_gap_eV": 1.804, "highest_filled_state_shares": {"O": 0.95, "Si": 0.0, "Hf": 0.05, "V": 0.0}, "lowest_empty_state_shares": {"O": 0.23, "Si": 0.0, "Hf": 0.02, "V": 0.75}, "threshold_shift_V": -0.478, "largest_force_left_eV_per_angstrom": 0.081, "dopants": {"V": {"effective_coordination_number": 3.7, "oxygen_bond_angstrom": 1.735, "share_of_its_oxygens_on_Si": 0.06, "share_of_its_oxygens_on_Hf": 0.75}}, "Si_O_Si_bridges": 46, "oxygens_on_one_Si": 4, "O_O_bonds": 0}, "structure_from_the_learned_potentials": {"cell_angstrom": [10.5, 10.5, 28.0], "elements": "O O O O Si O O Si Si Si O O Si O O O O Si Si O O O O O Si Si O Si O O O O O Si Si Si O Si Si Si Si O O O O O O Si O O O O O O O O O O Si Si Si O O Si O O Si O O O Si O O O O O Hf O O Hf O O O O Hf O O O O O O O Hf O Hf O Hf O O Hf O O Hf Hf Hf Hf O Hf Hf O O Hf O O Hf O O O O O O Hf Hf O Hf O O O O O Hf Hf Hf O O Hf O Hf O O Hf O O O O O O O V O O V V O O O V O", "tags": "10110100000110001001000101100101011111111000110110010101111011101001000121111222212212211111221112221112111221121212212121112112121222221221122211111111111111", "positions_angstrom": [[2.649, 7.149, 9.722], [8.428, 9.501, 7.254], [1.224, 2.475, 9.477], [3.685, 6.84, 12.072], [6.46, 1.243, 5.777], [7.151, 6.619, 11.535], [7.334, 5.438, 5.494], [0.918, 10.482, 6.292], [5.293, 10.36, 8.022], [8.407, 6.592, 5.953], [3.147, 2.494, 5.86], [9.122, 4.913, 12.072], [6.631, 7.94, 10.756], [2.041, 4.934, 5.831], [6.105, 4.55, 7.744], [6.341, 0.931, 7.37], [5.412, 0.017, 9.581], [0.314, 2.493, 8.104], [7.405, 8.448, 7.949], [1.68, 9.939, 9.938], [0.814, 1.424, 7.014], [8.409, 8.034, 5.122], [5.873, 8.886, 7.561], [4.488, 5.206, 9.963], [0.693, 5.272, 6.698], [5.36, 10.446, 11.184], [5.622, 1.417, 11.836], [3.574, 0.929, 5.906], [9.287, 2.164, 8.497], [5.373, 2.867, 9.648], [3.861, 0.274, 7.381], [3.846, 10.046, 11.428], [2.281, 0.068, 5.394], [0.424, 9.442, 9.056], [3.069, 7.937, 13.128], [0.245, 5.02, 12.02], [6.645, 10.099, 14.255], [1.12, 6.699, 9.449], [9.037, 1.295, 9.843], [7.554, 5.214, 12.28], [2.258, 10.128, 11.428], [7.872, 6.982, 7.445], [10.147, 10.115, 5.343], [5.003, 0.852, 5.107], [6.4, 9.279, 11.671], [0.089, 7.938, 9.502], [0.218, 3.897, 7.363], [6.364, 2.523, 10.893], [1.824, 1.135, 11.826], [9.927, 5.966, 5.927], [1.153, 6.205, 7.926], [5.193, 7.64, 10.086], [7.592, 0.254, 5.117], [1.906, 8.882, 12.44], [3.555, 4.084, 7.871], [7.532, 1.59, 10.266], [0.379, 4.693, 18.519], [6.786, 3.886, 11.679], [0.912, 2.252, 11.091], [6.264, 4.364, 6.112], [3.981, 6.658, 10.47], [9.627, 10.33, 9.467], [0.633, 5.681, 10.586], [4.898, 4.13, 8.785], [9.867, 1.785, 11.139], [6.743, 2.852, 5.663], [3.355, 4.049, 6.245], [1.015, 3.59, 11.961], [0.94, 9.397, 7.496], [4.732, 4.597, 5.557], [8.635, 9.6, 5.644], [7.6, 8.383, 9.55], [4.561, 9.508, 21.077], [8.027, 2.755, 17.165], [8.578, 9.738, 17.422], [8.337, 4.319, 19.203], [6.932, 6.506, 15.515], [7.33, 0.762, 22.837], [2.032, 9.506, 20.871], [0.79, 2.508, 22.459], [7.329, 7.764, 22.849], [8.232, 5.882, 17.04], [7.329, 4.257, 22.843], [4.886, 4.262, 22.886], [4.392, 0.799, 17.502], [4.886, 7.756, 22.888], [4.565, 2.51, 21.072], [8.43, 7.732, 19.12], [8.523, 0.841, 19.185], [0.457, 9.71, 17.302], [2.866, 2.279, 17.283], [0.051, 2.073, 17.268], [6.035, 2.509, 22.466], [9.808, 9.508, 21.08], [4.116, 4.15, 17.46], [5.428, 7.9, 15.605], [6.892, 2.615, 18.748], [4.888, 0.761, 22.888], [7.281, 6.017, 20.888], [6.033, 9.508, 22.469], [3.19, 4.484, 19.161], [2.812, 4.121, 15.641], [9.758, 7.939, 17.481], [0.784, 6.009, 22.462], [9.468, 4.086, 17.3], [2.002, 9.461, 18.764], [0.665, 7.749, 18.899], [3.447, 7.759, 21.357], [6.029, 6.01, 22.469], [0.278, 4.043, 15.722], [5.36, 2.571, 17.277], [8.694, 7.76, 21.37], [3.421, 9.348, 17.16], [7.279, 9.51, 20.884], [7.015, 5.915, 18.797], [4.564, 6.011, 21.069], [10.142, 4.262, 22.89], [4.3, 0.557, 15.351], [2.083, 7.762, 22.835], [5.919, 0.734, 18.977], [9.81, 6.012, 21.076], [1.752, 5.981, 18.851], [7.053, 9.582, 18.775], [0.593, 0.557, 19.322], [3.45, 4.26, 21.354], [3.234, 7.753, 19.201], [1.634, 1.664, 14.921], [2.036, 2.511, 20.871], [5.949, 7.813, 18.558], [2.083, 4.256, 22.828], [4.315, 7.567, 17.361], [3.452, 0.759, 21.354], [8.698, 4.261, 21.369], [10.143, 0.76, 22.888], [9.812, 2.512, 21.076], [0.788, 9.506, 22.461], [2.685, 7.216, 14.498], [8.7, 0.76, 21.366], [2.083, 0.757, 22.825], [5.576, 5.732, 16.881], [1.532, 5.735, 15.171], [2.034, 6.015, 20.875], [10.141, 7.757, 22.893], [7.285, 2.515, 20.882], [6.187, 10.062, 16.745], [0.755, 5.746, 13.347], [3.301, 0.469, 19.179], [7.172, 5.491, 13.858], [7.838, 9.855, 15.619], [8.984, 0.309, 15.122], [4.252, 8.984, 13.632], [5.128, 9.682, 14.935], [10.041, 0.64, 18.083], [2.925, 6.118, 17.137], [5.783, 4.35, 18.97], [8.265, 8.104, 15.528], [1.625, 2.724, 16.066], [0.318, 6.723, 16.371]]}, "structure_after_r2SCAN": {"cell_angstrom": [10.5, 10.5, 28.0], "elements": "O O O O Si O O Si Si Si O O Si O O O O Si Si O O O O O Si Si O Si O O O O O Si Si Si O Si Si Si Si O O O O O O Si O O O O O O O O O O Si Si Si O O Si O O Si O O O Si O O O O O Hf O O Hf O O O O Hf O O O O O O O Hf O Hf O Hf O O Hf O O Hf Hf Hf Hf O Hf Hf O O Hf O O Hf O O O O O O Hf Hf O Hf O O O O O Hf Hf Hf O O Hf O Hf O O Hf O O O O O O O V O O V V O O O V O", "tags": "10110100000110001001000101100101011111111000110110010101111011101001000121111222212212211111221112221112111221121212212121112112121222221221122211111111111111", "positions_angstrom": [[2.654, 7.106, 9.74], [8.428, 9.501, 7.254], [1.212, 2.422, 9.482], [3.696, 6.738, 12.08], [6.46, 1.243, 5.777], [7.172, 6.575, 11.494], [7.334, 5.438, 5.494], [0.918, 10.482, 6.292], [5.293, 10.36, 8.022], [8.407, 6.592, 5.953], [3.147, 2.494, 5.86], [9.142, 4.867, 12.014], [6.633, 7.911, 10.743], [2.041, 4.934, 5.831], [6.105, 4.55, 7.744], [6.341, 0.931, 7.37], [5.354, -0.018, 9.585], [0.314, 2.493, 8.104], [7.405, 8.448, 7.949], [1.717, 9.85, 9.951], [0.814, 1.424, 7.014], [8.409, 8.034, 5.122], [5.873, 8.886, 7.561], [4.507, 5.17, 9.98], [0.693, 5.272, 6.698], [5.348, 10.41, 11.186], [5.635, 1.389, 11.808], [3.574, 0.929, 5.906], [9.287, 2.164, 8.497], [5.345, 2.82, 9.596], [3.861, 0.274, 7.381], [3.843, 10.026, 11.502], [2.281, 0.068, 5.394], [0.448, 9.406, 9.058], [3.067, 7.814, 13.142], [0.261, 4.946, 11.975], [6.724, 9.886, 14.195], [1.125, 6.668, 9.452], [9.031, 1.254, 9.81], [7.57, 5.139, 12.181], [2.254, 10.045, 11.455], [7.872, 6.982, 7.445], [10.147, 10.115, 5.343], [5.003, 0.852, 5.107], [6.39, 9.243, 11.66], [0.094, 7.906, 9.514], [0.218, 3.897, 7.363], [6.361, 2.456, 10.811], [1.751, 1.035, 11.837], [9.927, 5.966, 5.927], [1.153, 6.205, 7.926], [5.187, 7.61, 10.091], [7.592, 0.254, 5.117], [1.92, 8.779, 12.455], [3.555, 4.084, 7.871], [7.504, 1.494, 10.184], [0.497, 4.398, 18.386], [6.826, 3.833, 11.54], [0.88, 2.171, 11.086], [6.264, 4.364, 6.112], [3.988, 6.615, 10.477], [9.66, 10.306, 9.449], [0.647, 5.599, 10.542], [4.898, 4.13, 8.785], [9.821, 1.751, 11.128], [6.743, 2.852, 5.663], [3.355, 4.049, 6.245], [1.012, 3.508, 11.952], [0.94, 9.397, 7.496], [4.732, 4.597, 5.557], [8.635, 9.6, 5.644], [7.6, 8.382, 9.547], [4.673, 9.249, 20.968], [8.126, 2.508, 17.058], [8.661, 9.489, 17.319], [8.452, 4.069, 19.092], [6.974, 6.283, 15.432], [7.442, 0.502, 22.728], [2.144, 9.247, 20.762], [0.902, 2.249, 22.35], [7.441, 7.505, 22.739], [8.273, 5.612, 16.924], [7.441, 3.998, 22.734], [4.998, 4.003, 22.776], [4.491, 0.566, 17.437], [4.998, 7.497, 22.779], [4.677, 2.251, 20.963], [8.529, 7.466, 19.008], [8.639, 0.591, 19.07], [0.552, 9.467, 17.186], [2.947, 2.034, 17.179], [0.16, 1.814, 17.155], [6.146, 2.25, 22.356], [9.92, 9.248, 20.971], [4.185, 3.893, 17.331], [5.5, 7.684, 15.514], [7.001, 2.368, 18.645], [4.999, 0.502, 22.779], [7.392, 5.758, 20.778], [6.145, 9.249, 22.36], [3.3, 4.248, 19.04], [2.893, 3.885, 15.536], [9.841, 7.697, 17.379], [0.896, 5.75, 22.352], [9.549, 3.861, 17.171], [2.095, 9.201, 18.658], [0.764, 7.496, 18.774], [3.558, 7.499, 21.247], [6.141, 5.75, 22.36], [0.364, 3.779, 15.587], [5.451, 2.326, 17.207], [8.805, 7.501, 21.261], [3.517, 9.106, 17.052], [7.391, 9.251, 20.774], [7.098, 5.656, 18.709], [4.675, 5.751, 20.96], [10.254, 4.003, 22.781], [4.405, 0.389, 15.304], [2.195, 7.503, 22.726], [6.03, 0.476, 18.893], [9.921, 5.753, 20.966], [1.829, 5.714, 18.758], [7.134, 9.319, 18.673], [0.696, 0.301, 19.215], [3.561, 4.001, 21.244], [3.332, 7.494, 19.09], [1.725, 1.406, 14.826], [2.148, 2.252, 20.762], [6.038, 7.55, 18.436], [2.195, 3.996, 22.719], [4.375, 7.3, 17.247], [3.563, 0.5, 21.245], [8.809, 4.002, 21.259], [10.254, 0.501, 22.779], [9.924, 2.253, 20.967], [0.9, 9.247, 22.352], [2.709, 7.074, 14.509], [8.812, 0.501, 21.256], [2.194, 0.497, 22.716], [5.594, 5.486, 16.763], [1.603, 5.504, 15.105], [2.145, 5.756, 20.766], [10.252, 7.498, 22.783], [7.397, 2.255, 20.773], [6.276, 9.814, 16.66], [0.789, 5.659, 13.3], [3.39, 0.21, 19.08], [7.168, 5.32, 13.761], [7.932, 9.603, 15.516], [9.1, 0.036, 15.028], [4.277, 8.837, 13.626], [5.203, 9.494, 14.907], [10.141, 0.384, 17.973], [2.948, 5.882, 17.024], [5.89, 4.1, 18.865], [8.327, 7.85, 15.434], [1.703, 2.476, 15.964], [0.326, 6.43, 16.276]]}, "run_times": ["melt and quench of 2 cells with the learned potential PET-MAD, 64 runs (158 atoms): 4,164 to 5,514 s each on 4 vCPUs (AMD EPYC).", "r²SCAN relaxation, 128 runs (158 atoms): 107 to 878 s each on 16 vCPUs (AMD EPYC, Intel Xeon).", "HSE06 single point, 4 runs (158 atoms): 490 to 1,251 s each on 16 vCPUs (AMD EPYC, Intel Xeon)."]}